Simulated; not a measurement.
{"formula": "BaSrZr2O6", "space_group": "P4/mmm", "property": "Bader charges", "method": {"name": "r²SCAN, with Bader's analysis of the density", "program": "our DFT code", "known_error": "In our tests on over 100 crystals, our DFT code's and VASP's mean charges of an element differed by 0.01 e in the median, and by about 0.3 e at most, in perchlorates, where our DFT code's match a calculation with all the electrons."}, "notes": ["A Bader charge is not an oxidation state: in a salt it's usually smaller, and in an alloy it also counts how the atoms share the space.", "Our own script averages the atoms' charges, and gives any maximum of the density on a bond between two like atoms of a non-metal or metalloid to those atoms.", "The remaining notes are on the crystal's structure and ground state.", "The gap in r²SCAN is typically 20 to 30% too narrow, by our tests."], "values": {"mean_charges_e": {"Ba": 1.57, "Sr": 1.65, "Zr": 2.65, "O": -1.42}, "mean_basin_volumes_Å3": {"Ba": 22.6, "Sr": 17.5, "Zr": 9.7, "O": 14.3}}, "structure": {"cell": {"a": 4.176, "c": 8.352}, "sites": [["Ba", "1a", 0, 0, 0], ["Sr", "1b", 0, 0, 0.5], ["Zr", "2h", 0.5, 0.5, 0.2534], ["O", "1c", 0.5, 0.5, 0], ["O", "1d", 0.5, 0.5, 0.5], ["O", "4i", 0, 0.5, 0.2567]], "relaxed_in": "r²SCAN", "starting_structure": "a calculated one from the Materials Project"}, "ground_state": {"method": "r²SCAN", "program": "our DFT code", "energy_above_hull_meV_per_atom": 25, "magnetic_order": "none"}, "run_times": {"this_property": ["Our DFT code, r²SCAN single point with Bader charges (10 atoms, 294 k-points): 11 s on 4 vCPUs (AMD EPYC)."]}}